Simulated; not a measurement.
{"material": "amorphous B₈₀N₂₀ at 2.949 g/cm³", "nominal_atomic_percent": {"B": 80.0, "N": 20.0}, "how_its_cells_were_made": "Learned potentials (NEPs) cooled 6 melts of about 100 atoms (starting temperature 4000 to 4300 K) at 8.7 to 38 K/ps, at the stated density. Of several coolings of each, the amorphous one of lowest energy was annealed by the learned potential PET-MAD. The amorphous ones were 6 from NEP89. VASP, in r²SCAN+rVV10 without spin, then relaxed each glass's atoms at 0 K. Springs hindered gas molecules from forming while it was hot. The density is an input. So fast a quench leaves far more dangling bonds than a real film has, and the composition may really crystallise or unmix.", "cell": "Number 6 of 6. One cell's values scatter about the glass's.", "atoms_in_the_cell": {"B": 80, "N": 20}, "structure": {"method": "A learned potential's quench, last relaxed in r²SCAN+rVV10 by our DFT code.", "cubic_cell_side_angstrom": 8.639, "positions_angstrom": {"B": [[8.17, 7.83, 7.74], [0.13, 2.38, 1.31], [2.76, 0.13, 1.53], [6.52, 3.04, 2.36], [6.56, 8.03, 8.03], [5.48, 3.7, 6.75], [3.64, 3.32, 3.78], [1.42, 5.92, 2.5], [1.27, 0.05, 5.68], [0.42, 4.76, 3.39], [3.06, 4.03, 2.09], [2.36, 2.27, 8.29], [3.99, 6.62, 2.86], [7.02, 8.06, 3.37], [6.12, 2.55, 5.44], [8.18, 0.08, 5.03], [2.54, 7.79, 7.53], [1.41, 1.11, 7.15], [3.2, 6.49, 1.22], [0.37, 7.8, 0.63], [4.84, 2.99, 0.46], [5.68, 1.2, 6.37], [3.01, 6.09, 8.19], [3.89, 0.62, 6.24], [0.46, 4.08, 0.81], [3.34, 1.65, 4.04], [8.53, 0.43, 6.64], [4.66, 6.27, 0.31], [0.05, 0.64, 8.29], [4.3, 6.91, 7.39], [7.23, 7.09, 2.01], [1.69, 0.35, 0.07], [0.09, 6.24, 7.23], [0.08, 2.97, 5.76], [8.02, 2.4, 2.88], [1.53, 2.71, 6.65], [1.32, 6.23, 6.03], [4.26, 2.38, 6.71], [2.25, 8.14, 3.3], [4.51, 0.34, 4.13], [1.86, 3.19, 1.07], [7.52, 5.21, 4.31], [6.61, 1.82, 3.72], [7.15, 7.16, 4.93], [2.98, 2.93, 5.54], [8.53, 1.78, 4.31], [7.82, 4.47, 5.87], [5.31, 0.96, 1.99], [2.26, 1.1, 2.82], [7.58, 5.44, 2.26], [7.03, 4.3, 0.11], [1.51, 0.9, 4.25], [6.61, 1.91, 8.63], [4.8, 4.59, 4.13], [6.51, 6.33, 3.44], [5.29, 4.92, 1.77], [5.99, 6.37, 7.93], [1.73, 1.56, 1.35], [0.43, 1.08, 2.54], [7.16, 6.97, 6.72], [6.16, 4.24, 5.2], [1.7, 3.9, 8.09], [4.75, 5.05, 5.79], [8.58, 4.64, 7.91], [1.96, 7.32, 0.44], [8.6, 8.05, 2.38], [4.6, 7.47, 1.45], [0.19, 3.39, 4.06], [4.45, 0.7, 8.42], [7.23, 5.35, 7.36], [5.65, 7.42, 5.68], [3.25, 4.49, 5.0], [6.12, 7.09, 0.8], [3.19, 6.91, 5.21], [8.41, 6.1, 5.4], [3.67, 4.11, 6.65], [5.53, 3.11, 3.93], [2.47, 1.32, 5.68], [1.08, 6.07, 4.23], [7.54, 1.57, 5.71]], "N": [[6.69, 4.45, 1.6], [4.51, 6.51, 5.95], [5.92, 0.78, 7.85], [5.91, 0.53, 3.26], [5.8, 2.12, 1.37], [3.89, 2.13, 8.21], [1.13, 7.21, 3.14], [8.0, 1.75, 0.23], [5.14, 5.67, 3.12], [2.06, 7.52, 6.12], [2.35, 5.67, 5.0], [4.31, 4.02, 1.33], [4.26, 0.28, 1.24], [5.13, 0.13, 5.5], [3.87, 8.39, 7.46], [3.56, 7.65, 3.91], [0.35, 5.14, 1.87], [2.82, 5.58, 2.33], [2.8, 4.76, 7.67], [6.04, 3.36, 8.13]]}}, "density": {"method": "It's an input.", "g_per_cm3": 2.95}, "pressure": {"method": "The static pressure at that density, in r²SCAN+rVV10 by our DFT code.", "known_error": "It was within 1.5 GPa of VASP's in 19 films. It depends on the quench, and isn't a prediction of a deposited film's stress.", "caution": "Some of these results are doubtful; see the notes after them.", "gpa": 18.6, "notes_on_the_results": {"caution": ["At this density the quenched network is strongly compressed, so the values below aren't those of a film that is free of stress."]}}, "thermal_conductivity": {"method": "Calculated by the harmonic theory of Allen and Feldman, in r²SCAN+rVV10 without spin, by our plane-wave PAW DFT code. That relaxed the cell's atoms again at its volume, to 0.003 eV/Å, and found its force constants by perturbation theory, at 500 eV and the k-point (¼, ¼, ¼). They were interpolated to 4×4×4 wavevectors. The long-ranged forces of the Born charges are left out in this cell, where the filled and empty levels at that k-point, which may be a defect's, lie within 0.5 eV, and the levels there are smeared by 0.05 eV. A mode's diffusivity sums its couplings to the others by the heat flux, and we gave that sum's delta function a Gaussian's standard deviation of 2.4 meV, which is four spacings of the lower half of the modes. The modes have Bose–Einstein statistics, and the structure is frozen at every temperature. Anharmonicity, the long free paths of sound waves, any electrons' heat and a film's interfaces are left out.", "known_error": "It failed its check, and can read far too low. For 17 films of silicon nitride, silicon and carbon at room temperature, it gave a median 0.7 of the measured value, and 0.4 to 1.0 for eight in ten. It told them apart no better than one constant does. Hydrogenated silicon came out at a third of the measured value, and a bulk diamond-like carbon at under a tenth. Three carbon films read 0.8 to 1.5 at room temperature, and 0.4 to 0.9 at 100 K.", "cautions": ["Some of these results are doubtful; see the notes after them."], "at_300_k_w_per_m_k": 1.94, "along_x_y_and_z_at_300_k_w_per_m_k": [1.91, 2.0, 1.91], "by_temperature_w_per_m_k": {"100 K": 0.464, "150 K": 0.892, "200 K": 1.31, "250 K": 1.66, "300 K": 1.94, "400 K": 2.33, "500 K": 2.58, "600 K": 2.73}, "notes_on_the_results": {"cautions": ["In this cell, halving or doubling the Gaussian changes the value at 300 K by 10%.", "In this cell, halving or doubling the Gaussian changes the value at 100 K by 33%."]}}, "run_times": ["r²SCAN+rVV10 relaxation, perturbation theory and Allen–Feldman sums in our DFT code (100 atoms): 226 s on 16 vCPUs (AMD EPYC)."]}